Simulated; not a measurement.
{"property": "cleavage", "host": "VN", "host_structure": "rock-salt", "plane": "(1 1 1)", "series": ["The cleavage of rock-salt VN", "The cleavage of rock-salt crystals on (1 1 1)"], "definition": "The work of separation is the energy to part the crystal at a cut, per unit area, and so is the sum of the two new faces' energies. The rigid one moves the two sides apart with no atom relaxed, and the traction is its slope with the opening. The cut is the one with the lowest relaxed work that was found in the plane's own cell, and the lowest work also counts any wider cell that was searched. Griffith's toughness is the stress intensity at which a sharp mode-I crack on this plane releases the lowest work, by anisotropic elasticity in plane strain. It is given as a range over the directions of the crack's front. It leaves out lattice trapping and plastic flow, so a ductile metal's real toughness is far higher. The z axis is the plane's normal, so a slab's upper face is (1 1 1).", "method": "r²SCAN in VASP 6.6.1 (a patched build), on 14 atoms that are 16.6 Å thick, in a cell of 2.90 × 2.90 Å at 60°, with about 12.5 Å of vacuum once they're apart. The learned potential PET-MAD ranked 1 cut of the plane's own cell, and searched the lowest for other forms, in 58 relaxations from shakes and bursts of heat. It searched 1 doubled cell and the 2×2 one likewise, for reconstructions and stepped cuts, in 944 more. r²SCAN then relaxed the starts that are listed, and every value and structure here is DFT's. No atom was added or removed, and a reconstruction of a longer period would be missed. Forms in which N or O pairs as in a molecule were left out, where there was any other. Proposed forms in which a layer peels off were left out, since in a metastable crystal they begin another phase. So were clean faces on which the search's heat or hard shakes had put an atom on another element's site, or sunk one metal below another, which takes diffusion. The slab's middle, with 4 of its atoms, was held as in the crystal. The rest was relaxed on 100 k-points, and the energy is on 256 k-points, with Methfessel–Paxton smearing of 0.2 eV and, where its faces differ, a dipole correction. A relaxation had that only if the slab has a gap and its two vacuum levels differ by over 1 eV. The closed cell has the same points in the plane, and its cut was opened by lengthening its third vector, with fewer points along that as it opens, which can move the curve's tail by up to 3% of the work. All values are from plane waves to 600 eV and the PAW datasets V_sv_GW and N_GW_new. Stresses were corrected for the basis's Pulay stress. The clean cells were run without spin. PBEsol, RPBE and r²SCAN+rVV10 repeated the key energies, and the traction at r²SCAN's peak, as single points on its structures, strained to their own lattices, but for r²SCAN+rVV10, which is on r²SCAN's. The other functionals had the starting moments of r²SCAN's magnetic states, and tried no others. Bader's charges are from critic2. Neighbours are listed out to 2.50 Å, or to 1.22 times the nearest one's distance if that is more, and gaps are those on the k-mesh. There is no spin–orbit coupling, zero-point motion or temperature.", "known_errors": "The main method missed its check against published measurements, most of them taken from abstracts or at second hand: Griffith's toughness was off by 64% (1.3 MPa√m) at the median of 12 measured planes of metallic crystals, and too low in 9, as plastic flow adds to the real one, and the order was right in 60% of the pairs whose measurements differ by over 30%. The plane of lowest toughness was one that is seen to cleave most readily in 36 of 47 crystals. In a sample of planes, a finer k-mesh or a thicker slab moved the work by under 1%, but by 3% where a face reconstructs deeply. Single points in a second code, our DFT code, on the same structures gave most works within 2%, and all within about 4%. With dispersion a slab still attracts its images: twice the vacuum raised such functionals' works by up to 0.013 J/m², which is 3% of a layered crystal's. A harder search of the wider cells was then added wherever a wider form competes, except in metallic elements, but such a plane may have a still lower one. The traction is that of the cut of the lowest rigid work, and on the learned potential another cut's peak is over 10% lower in 4% of planes.", "doubts": ["Some of these results are doubtful; see the notes after them."], "rigid_work_of_separation_J_per_m2": {"r2SCAN": 8.2, "PBEsol": 8.2, "RPBE": 6.7, "r2SCAN+rVV10": 8.89}, "relaxed_work_of_separation_in_a_wider_cell_J_per_m2": {"r2SCAN": 3.0, "PBEsol": 3.3, "RPBE": 1.667, "r2SCAN+rVV10": 3.82}, "agreement_on_the_lowest_work": "The methods span 2.15 J/m², or 73% of their mean size.", "peak_traction_GPa": {"r2SCAN": 58.0, "PBEsol": 57.3, "RPBE": 48.8, "r2SCAN+rVV10": 59.9}, "agreement_on_the_traction": "The methods span 11.1 GPa, or 20% of their mean size.", "opening_at_the_peak_r2SCAN_ang": 0.6, "cut": {"bonds_broken_in_the_cell": "3 V–N of 2.05 Å", "outermost_atoms": "1 N on the upper face and 1 V on the lower", "gap_between_its_atomic_planes_ang": 1.18, "bonds_broken_per_nm2": 41.2, "rigid_work_per_broken_bond_r2SCAN_eV": 1.24}, "perfect_crystal_r2SCAN": {"space_group": "Fm-3m (225)", "conventional_cell_to_which_the_indices_refer": {"a_ang": 4.099}, "atoms": [{"element": "V", "neighbours_ang": "6 N at 2.050", "bader_charge_e": 1.69}, {"element": "N", "neighbours_ang": "6 V at 2.050", "bader_charge_e": -1.69}]}, "rigid_opening_r2SCAN": {"columns": ["opening_ang", "energy_J_per_m2", "traction_GPa"], "rows": ["0 | 0.0 | -0.25", "0.15 | 0.215 | 27.6", "0.3 | 0.778 | 45.8", "0.45 | 1.546 | 55.3", "0.6 | 2.403 | 58.0", "0.8 | 3.539 | 54.8", "1.05 | 4.798 | 45.1", "1.4 | 6.088 | 28.8", "1.9 | 7.11 | 13.9", "2.6 | 7.739 | 5.35", "3.6 | 8.023 | 1.3", "apart | 8.199 | –"]}, "starts_on_the_coarser_mesh_r2SCAN": [{"start": "the rigid cut", "work_J_per_m2": 5.58}, {"start": "the potential's lowest", "work_J_per_m2": 4.59, "ended": "as the one given"}, {"start": "a shake of the best", "work_J_per_m2": 4.58}, {"start": "the potential's lowest", "cells": 4, "cut": "another, which is stepped", "work_J_per_m2": 3.0, "ended": "as the one given"}, {"start": "the potential's lowest", "cells": 2, "work_J_per_m2": 4.13}], "relaxed_slab_r2SCAN": {"work_function_eV": {"upper_face": 5.84, "lower_face": 4.89}, "outermost_atoms_of_the_upper_face": [{"element": "N", "depth_ang": 0.0, "moved_outwards_ang": 0.13, "moved_sideways_ang": 1.52, "neighbours_ang": "1 V at 1.792, 2 V at 1.881", "bader_charge_e": -1.18}, {"element": "V", "depth_ang": 0.79, "moved_outwards_ang": 0.52, "moved_sideways_ang": 1.46, "neighbours_ang": "1 N at 1.792, 2 N at 1.881, 2 N at 2.152, 1 N at 2.318", "bader_charge_e": 1.87}, {"element": "N", "depth_ang": 2.22, "moved_outwards_ang": 0.27, "moved_sideways_ang": 1.61, "neighbours_ang": "2 V at 2.054, 1 V at 2.079, 2 V at 2.152, 1 V at 2.318", "bader_charge_e": -1.5}], "outermost_atoms_of_the_lower_face": [{"element": "V", "depth_ang": 0.0, "moved_outwards_ang": 0.01, "moved_sideways_ang": 1.62, "neighbours_ang": "3 N at 1.922", "bader_charge_e": 0.99}, {"element": "N", "depth_ang": 0.94, "moved_outwards_ang": 0.25, "moved_sideways_ang": 1.58, "neighbours_ang": "3 V at 1.922, 3 V at 2.037", "bader_charge_e": -1.79}, {"element": "V", "depth_ang": 2.11, "moved_outwards_ang": 0.27, "moved_sideways_ang": 1.58, "neighbours_ang": "3 N at 2.037, 3 N at 2.117", "bader_charge_e": 1.58}], "structure": {"cell_ang": [[2.899, 0.0, 0.0], [1.449, 2.51, 0.0], [0.0, 0.0, 27.9]], "atoms_ang": ["V 2.898 1.673 6.244", "N -1.450 0.836 7.189", "V 1.449 2.510 8.350", "N 0.000 1.673 9.646", "V 4.348 2.509 10.919", "N 2.898 1.673 12.167", "V 5.797 3.346 13.350", "N 4.348 2.510 14.534", "V 7.246 4.183 15.717", "N 5.799 5.019 17.036", "V 8.689 6.697 18.337", "N 8.672 5.034 19.542", "V 8.799 6.634 20.976", "N 7.294 5.829 21.766"]}}, "slab_in_the_wider_cell_r2SCAN": {"cell": "5.80 × 5.80 Å at 60°", "sort": "a stepped cut, which shares the atoms otherwise between the sides", "work_function_eV": {"upper_face": 4.98, "lower_face": 2.75}, "outermost_atoms_of_the_upper_face": [{"element": "N", "depth_ang": 0.0, "neighbours_ang": "1 V at 1.870, 2 V at 1.909", "bader_charge_e": -1.24}, {"element": "N", "depth_ang": 0.33, "neighbours_ang": "3 V at 1.898", "bader_charge_e": -1.47}, {"element": "V", "depth_ang": 1.03, "neighbours_ang": "1 N at 1.894, 1 N at 1.912, 1 N at 1.924, 1 N at 1.969", "bader_charge_e": 1.58}, {"element": "V", "depth_ang": 1.04, "neighbours_ang": "1 N at 1.870, 2 N at 1.900, 1 N at 1.923", "bader_charge_e": 1.66}, {"element": "V", "depth_ang": 1.04, "neighbours_ang": "2 N at 1.901, 1 N at 1.910, 1 N at 1.954", "bader_charge_e": 1.61}], "outermost_atoms_of_the_lower_face": [{"element": "V", "depth_ang": 0.0, "neighbours_ang": "2 N at 1.805, 1 N at 1.816", "bader_charge_e": 1.48}, {"element": "N", "depth_ang": 0.6, "neighbours_ang": "1 V at 1.804, 1 V at 1.816, 2 V at 2.131", "bader_charge_e": -1.43}, {"element": "N", "depth_ang": 0.74, "neighbours_ang": "1 V at 1.804, 1 V at 1.905, 1 V at 2.066, 1 V at 2.134", "bader_charge_e": -1.45}, {"element": "N", "depth_ang": 0.75, "neighbours_ang": "1 V at 1.805, 1 V at 1.910, 1 V at 2.063, 1 V at 2.130", "bader_charge_e": -1.45}, {"element": "V", "depth_ang": 1.51, "neighbours_ang": "1 N at 1.804, 2 N at 1.908, 1 N at 2.119, 1 N at 2.136, 1 N at 2.462", "bader_charge_e": 1.86}], "structure": {"cell_ang": [[5.797, 0.0, 0.0], [2.899, 5.021, 0.0], [0.0, 0.0, 30.3]], "atoms_ang": ["V 1.453 0.660 6.682", "V 4.355 4.124 8.780", "V 5.909 1.503 8.703", "V 7.246 3.931 8.194", "N 0.005 -0.117 7.430", "N 1.446 2.374 7.284", "N 2.905 -0.113 7.423", "N 5.895 3.275 9.689", "V 2.780 1.507 8.698", "V 5.807 4.871 10.939", "V 7.204 2.517 11.097", "V 8.699 4.886 10.897", "N 1.458 0.778 9.873", "N 2.813 3.269 9.699", "N 4.348 0.816 9.753", "N 7.255 4.195 12.159", "V 4.360 2.567 10.887", "V 7.247 5.857 13.350", "V 8.696 3.347 13.350", "V 10.145 5.857 13.350", "N 2.917 1.655 12.126", "N 4.341 4.178 12.166", "N 5.758 1.642 12.137", "N 8.696 5.021 14.534", "V 5.797 3.347 13.350", "V 8.696 6.694 15.717", "V 10.145 4.184 15.717", "V 11.595 6.694 15.717", "N 4.348 2.510 14.534", "N 5.797 5.021 14.534", "N 7.247 2.510 14.534", "N 10.145 5.857 16.900", "V 7.247 4.184 15.717", "V 10.066 7.604 18.161", "V 11.484 4.961 18.076", "V 13.049 7.652 18.086", "N 5.797 3.347 16.900", "N 7.247 5.857 16.900", "N 8.696 3.347 16.900", "N 11.587 6.701 19.279", "V 8.846 4.947 18.035", "V 11.541 8.299 20.472", "V 12.976 5.845 20.478", "V 14.640 8.322 20.489", "N 7.291 4.238 19.267", "N 8.677 6.652 19.284", "N 10.146 4.186 19.397", "N 13.105 7.530 21.619", "V 10.165 5.937 20.453", "V 13.191 9.131 22.679", "V 14.549 6.750 22.679", "V 15.931 9.136 22.685", "N 8.761 4.990 23.389", "N 10.245 7.470 21.730", "N 11.612 5.005 21.651", "N 14.530 8.345 23.720"]}}, "notes_on_the_results": {"doubts": ["In r²SCAN this structure is unstable, or nearly so, even with no load: its lowest phonon is 8.68i THz at q = (1, 0, 0), and its stiffness's least eigenvalue 149 GPa. So the values are those of a crystal that may distort only as far as its cell and symmetry allow.", "The narrow slab's relaxation reaches its held middle, whose bonds changed by up to 4.0% and whose forces reach 0.7 eV/Å. So a thicker slab may give a lower work.", "Atoms over 2 Å below the narrow slab's faces moved by up to 1.7 Å, which in a metastable crystal may begin another phase. Part of the gain would then be the crystal's, and grow with the slab's thickness.", "Even in the plane's own cell, the clean faces are a reconstruction that the search found, and which may need heat to form. Relaxed as they were cut, their work without spin is 0.99 J/m², or 22%, higher.", "The wider slab's relaxation reaches its held middle, whose bonds changed by up to 5.5% and whose forces reach 0.9 eV/Å. So a thicker slab may give a lower work.", "This crystal is nearly an antiferromagnet in r²SCAN. "]}, "run_times": ["r²SCAN relaxation of the crystal, in VASP (2 atoms): 240 s on 16 vCPUs (AMD EPYC).", "a search of cuts and their faces on the learned potential PET-MAD (14 atoms): 186 s on 16 vCPUs (Intel Xeon).", "r²SCAN relaxation of a slab, in VASP, 2 runs (14 atoms): 747 to 1,122 s each on 16 vCPUs (AMD EPYC).", "r²SCAN relaxation of a slab, from a shake, in VASP (14 atoms): 2,006 s on 16 vCPUs (Intel Xeon).", "r²SCAN single point of the closed cell, in VASP (14 atoms): 624 s on 16 vCPUs (AMD EPYC).", "r²SCAN single point of a slab, in VASP, 2 runs (14 atoms): 467 to 1,002 s each on 16 vCPUs (AMD EPYC, Intel Xeon).", "r²SCAN single point of a partly opened cut, in VASP, 10 runs (14 atoms): 261 to 876 s each on 16 vCPUs (AMD EPYC, Intel Xeon).", "PBEsol relaxation of the crystal, in VASP (2 atoms): 30 s on 16 vCPUs (AMD EPYC).", "PBEsol single point of the closed cell, in VASP (14 atoms): 248 s on 16 vCPUs (AMD EPYC).", "PBEsol single point of a slab, in VASP, 2 runs (14 atoms): 265 to 579 s each on 16 vCPUs (AMD EPYC).", "PBEsol single point of a partly opened cut, in VASP (14 atoms): 225 s on 16 vCPUs (AMD EPYC).", "RPBE relaxation of the crystal, in VASP (2 atoms): 35 s on 16 vCPUs (Intel Xeon).", "RPBE single point of the closed cell, in VASP (14 atoms): 321 s on 16 vCPUs (AMD EPYC).", "RPBE single point of a slab, in VASP, 2 runs (14 atoms): 183 to 406 s each on 16 vCPUs (AMD EPYC).", "RPBE single point of a partly opened cut, in VASP (14 atoms): 297 s on 16 vCPUs (Intel Xeon).", "r²SCAN+rVV10 single point of the closed cell, in VASP (14 atoms): 576 s on 16 vCPUs (AMD EPYC).", "r²SCAN+rVV10 single point of a slab, in VASP, 2 runs (14 atoms): 651 to 1,415 s each on 16 vCPUs (AMD EPYC, Intel Xeon).", "r²SCAN+rVV10 single point of a partly opened cut, in VASP (14 atoms): 751 s on 16 vCPUs (AMD EPYC).", "a search of faces in a wider cell on the learned potential PET-MAD, 4 runs (28 to 56 atoms): 267 to 2,364 s each on 16 vCPUs (AMD EPYC).", "r²SCAN relaxation of a slab, in VASP, 8 runs (28 to 56 atoms): 519 to 13,322 s each on 32 vCPUs (AMD EPYC, Intel Xeon).", "r²SCAN single point of a slab, in VASP, 2 runs (56 atoms): 6,483 to 11,796 s each on 32 vCPUs (Intel Xeon).", "PBEsol single point of a slab, in VASP, 2 runs (56 atoms): 3,186 to 5,749 s each on 32 vCPUs (AMD EPYC).", "RPBE single point of a slab, in VASP, 2 runs (56 atoms): 5,249 to 8,095 s each on 32 vCPUs (AMD EPYC, Intel Xeon).", "r²SCAN+rVV10 single point of a slab, in VASP, 2 runs (56 atoms): 6,761 to 14,610 s each on 32 vCPUs (AMD EPYC, Intel Xeon).", "r²SCAN phonons and stiffness of the unstrained crystal, in VASP (32 atoms): 2,431 s on 32 vCPUs (AMD EPYC)."]}